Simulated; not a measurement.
{"step": "Hf(N(CH3)2)CpN* → HfCpN* + N(CH3)2*", "abbreviations": {"Cp": "cyclopentadienyl, C5H5"}, "face": "HfN(100)", "about": "Part of a network of reactions for the thermal atomic layer deposition of HfN on itself. The slab was cut from the crystal at rev-vdW-DF2's lattice (a = 4.529 Å), and is 6.9 Å thick, with its lowest 50% of atoms held and Hf and N outermost. In rev-vdW-DF2 it had the lowest surface energy of 6 endings with the film's own formula, of 6 low-index faces that aren't polar, each in its smallest cell. In rev-vdW-DF2's tests of this slab with Cl, CO and an adatom, a finer k-mesh than the energies' moved an energy of adsorption by up to 0.02 eV (1.1%), a wider cell (where the site was the same) by 0.01 eV (0.6%), and more held layers by 0.07 eV (3.0%), where the percentages are of those energies' mean size. Its low work function can bring the program's warning of density in the vacuum, but 7.5 Å more vacuum moved the energies of NH₃, NH₂ and Br by at most 0.001 eV (0.1% of their binding). Vibrations are taken on a rigid slab, so by the reduced mass the stretch of a bond to one of its N, other than H's, can be a quarter or more too low.", "method": "Plane-wave PAW DFT in our DFT code. rev-vdW-DF2 made the structures and vibrations, from starts that learned potentials proposed, and r²SCAN+rVV10, optB88-vdW and RPBE are single points on those structures. optB88-vdW is close kin to rev-vdW-DF2, so their agreement shows little, and RPBE has no dispersion, so it binds large fragments too weakly. A star marks what is adsorbed. Each fragment is alone in its cell on a clean face, where a film that grows is crowded and rough. Energies are electronic, with no zero-point energy unless they say so. The slab is Hf60N60, with its lowest 60 atoms held, in a cell of 1.54 nm² by 25 Å, with a dipole correction. Its k-mesh is 2×2 shifted for structures and 3×3 shifted for energies, which are extrapolated from a Gaussian smearing of 0.2 eV. Each energy had a search for lower electronic states. rev-vdW-DF2's also tested for a magnet, and the other methods have spin only where it found one. Wavenumbers are with the slab held still, so by the reduced mass the stretch of a bond to one of its atoms is too low, by up to about half where that atom is much the lighter. Reactants and products are each at their lowest found, and apart, from runs that aren't among those timed here. Atoms count as bonded within 1.22 times the sum of their covalent radii plus 0.1 Å, and hollows of different stacking aren't told apart.", "search": "The learned potential PET-MAD began 18 scans and 40 guesses with the bonds half made, and refined the lowest, which it also tried at 24 other places. Another learned potential climbed from 32 copies of the lowest tops. DFT tried 3 of the lowest paths, and a lower one may exist. Moves between sites and conformers are taken to be faster than the step. One calculator jumped between all these structures, which is the likely cause of any warning on its trajectory's energy.", "known_errors": ["Against 15 barriers of small molecules on Ru, Rh, Ir and NiAl, derived from measurements (three are those of functionals that match molecular beams, one of them RPBE), the mean absolute error was 0.41 eV (46% of the mean size) in rev-vdW-DF2, 0.50 (55%) in r²SCAN+rVV10, 0.35 (39%) in optB88-vdW and 0.16 (18%) in RPBE. On average rev-vdW-DF2 put the 7 from the gas 0.56 eV (77%) too low, the 5 splittings on the surface 0.29 eV (31%) too low and the 3 recombinations 0.28 eV (22%) too high. In rev-vdW-DF2, 29 differences between them of over 0.2 eV (0.87 on average) were 58% off, and 86% had the right sign. So rev-vdW-DF2 missed our pass mark (0.2 eV and 25%, with differences under 50% off and 85% right in sign). RPBE met it. Trends between faces are barely tested. No measured case had a halogen, a precursor or a large ligand, or was on Mo or a silicide.", "In all 26 whole reactions that were checked against tabulated enthalpies (of metal halides, carbonyls and RuO₄), all four methods put the way from the gaseous precursor to the film too far uphill, by a mean 1.6 to 1.9 eV a molecule (47% to 57% of the mean size). Their spread doesn't show this error, and how it's shared among the steps is unknown.", "A random 162 steps were searched again on PET-MAD alone, about three times as hard and from another seed. In rev-vdW-DF2 its top was over 0.1 eV lower (about 14% of a typical barrier) in 24, and that much higher in 11. Only 10 of the lower ones were converged saddles that lead to the products, and those were at most 0.5 eV lower.", "As a test of the program alone, VASP made r²SCAN+rVV10 single points on the same structures for 1099 steps of smaller fragments without spin. Its barriers differed from our DFT code's by a mean 0.004 eV (0.6% of their mean size), and by at most 0.03."], "outcome": "The top is a saddle that was converged on DFT's forces, with a negative curvature along its mode. DFT relaxations from its two sides gave the structures before and after it. Those could stop at 0.05 eV/Å, so either may be a shelf and no true minimum.", "top_above_the_reactants_eV": {"rev-vdW-DF2": 1.43, "r²SCAN+rVV10": 1.34, "optB88-vdW": 1.37, "RPBE": 1.34, "range": "0.09 eV, 7% of their mean size (0.09 eV without RPBE)"}, "reaction_energy_eV": {"rev-vdW-DF2": 0.96, "r²SCAN+rVV10": 0.91, "optB88-vdW": 0.89, "RPBE": 0.56, "range": "0.40 eV, 48% of their mean size (0.07 eV without RPBE)", "signs": "agree"}, "rates": {"about": "By transition-state theory, at kT/h over the highest in free energy of the top and the two sides, with no tunnelling, diffusion or count of equivalent paths. Where two fragments meet, a constant is per site, and is to be multiplied by both coverages. The adsorbate's atoms vibrate harmonically on a rigid slab, with imaginary modes and those under 50 cm⁻¹ raised to that, which understates the entropy of what is loosely bound.", "°C": [200, 300, 400], "forward": {"rev-vdW-DF2_zero_point_change_to_the_top_eV": -0.04, "rev-vdW-DF2_prefactor_over_the_top_at_300_°C_per_s": "1.1e+13", "log10_rate_constant_per_s": {"rev-vdW-DF2": [-1.7, 0.9, 2.7], "r²SCAN+rVV10": [-0.8, 1.6, 3.4], "optB88-vdW": [-1.1, 1.4, 3.1], "RPBE": [-0.9, 1.6, 3.3], "range": [0.9, 0.7, 0.7], "range_without_RPBE": [0.9, 0.7, 0.7]}}, "backward": {"rev-vdW-DF2_zero_point_change_to_the_top_eV": 0.02, "rev-vdW-DF2_prefactor_over_the_top_at_300_°C_per_s": "1.7e+11", "log10_rate_constant_per_s": {"rev-vdW-DF2": [6.1, 7.0, 7.6], "r²SCAN+rVV10": [6.5, 7.3, 7.9], "optB88-vdW": [6.0, 6.9, 7.5], "RPBE": [2.7, 4.2, 5.2], "range": [3.8, 3.1, 2.7], "range_without_RPBE": [0.5, 0.4, 0.4]}}}, "in_rev-vdW-DF2": {"apart": {"Hf(N(CH3)2)CpN*": "Hf to 4 Hf and 1 N; N to 1 Hf (×2)", "HfCpN*": "Hf to 4 Hf and 1 N; C to 1 Hf; N to 1 Hf", "N(CH3)2*": "N to 1 Hf"}, "along_the_path": {"before": {"eV_against_the_top_on_the_structures_mesh": -1.41, "parting_Hf1–N6_Å": 2.23, "bonded": "Hf to 4 Hf and 1 N; N to 1 Hf (×2)"}, "top": {"eV_against_the_top_on_the_structures_mesh": 0.0, "parting_Hf1–N6_Å": 3.47, "bonded": "Hf to 4 Hf and 1 N; N to 1 Hf (×2); C to 1 Hf"}, "after": {"eV_against_the_top_on_the_structures_mesh": -0.57, "parting_Hf1–N6_Å": 5.02, "bonded": "Hf to 4 Hf and 1 N; N to 1 Hf (×2); C to 1 Hf"}}, "at_the_top": {"bonds_to_the_slab_Å": {"Hf1–N(s)": [2.17], "Hf1–Hf(s)": [3.01, 3.1, 3.3, 3.32], "N6–Hf(s)": [2.22], "C13–Hf(s)": [2.85], "N21–Hf(s)": [1.96]}, "own_bonds_Å": {"C2–N6": 1.46, "N6–C7": 1.46, "Hf1–C11": 2.61, "Hf1–C13": 2.67, "C11–C13": 1.43, "Hf1–C15": 2.61, "C13–C15": 1.43, "Hf1–C17": 2.52, "C15–C17": 1.41, "Hf1–C19": 2.52, "C11–C19": 1.41, "C17–C19": 1.43, "Hf1–N21": 1.92}, "bader_charge_e": -1.19, "bader_charges_e": {"Hf1": 1.58, "C2": 0.34, "N6": -1.15, "C7": 0.32, "C11": -0.14, "C13": -0.26, "C15": -0.14, "C17": -0.17, "C19": -0.17, "N21": -1.45}, "work_function_eV": {"clean": 2.87, "with_it": 3.2}, "d_band_centre_of_the_bonded_atoms_when_clean_eV": 1.44, "moment_of_the_cell_μB": 0.46, "largest_move_of_a_slab_atom_Å": 0.38, "wavenumbers_cm-1": "154i 55 73 81 84 110 113 119 133 163 188 210 214 253 256 259 264 308 482 590 596 621 711 736 751 759 820 826 850 859 912 989 993 1015 1040 1050 1052 1095 1106 1110 1186 1236 1339 1348 1369 1385 1392 1399 1405 1417 1427 1442 2807 2817 2867 2874 2898 3018 3020 3122 3131 3141 3146", "structure_Å": "Hf1 0.00 0.00 2.18; C2 -3.74 1.99 2.81; H3 -4.38 1.28 2.26; H4 -4.37 2.88 3.05; H5 -3.48 1.51 3.77; N6 -2.55 2.35 2.05; C7 -1.74 3.22 2.89; H8 -2.31 4.14 3.18; H9 -0.81 3.50 2.39; H10 -1.44 2.73 3.84; C11 -2.07 -1.10 3.34; H12 -3.08 -0.78 3.08; C13 -1.38 -2.21 2.76; H14 -1.85 -2.99 2.15; C15 -0.11 -2.31 3.40; H16 0.65 -3.07 3.20; C17 -0.02 -1.28 4.36; H18 0.83 -1.08 5.01; C19 -1.23 -0.52 4.32; H20 -1.47 0.34 4.94; N21 0.90 1.69 2.15; Hf(s) -2.22 1.33 0.10; Hf(s) 1.02 2.05 0.23; Hf(s) -1.42 -1.94 -0.07; Hf(s) 1.80 -1.18 -0.05; N(s) -0.25 0.06 0.03"}}, "notes": ["Whatever has over nine atoms other than H is in a wider cell than the rest. Each energy is taken against its own cell's clean slab."], "run_times": ["a search for a fragment's poses with the learned potential PET-MAD (141 atoms): 1,118 s on 16 vCPUs (Intel Xeon).", "a search for a step's saddles with the learned potential PET-MAD (141 atoms): 3,388 s on 16 vCPUs (Intel Xeon).", "rev-vdW-DF2 search for a saddle and its ends in our DFT code, with the learned potential PET-MAD choosing the steps, 2 runs (141 atoms): 4,402 to 10,942 s each on 16 vCPUs (Intel Xeon).", "rev-vdW-DF2 relaxation of a slab in our DFT code (120 atoms): 125 s on 16 vCPUs (AMD EPYC).", "a run of our DFT code that needed more memory (120 atoms): 1,107 s on 16 vCPUs (Intel Xeon).", "rev-vdW-DF2 single point on a slab in our DFT code, with a search for lower electronic states, 2 runs (120 to 141 atoms): 928 to 1,068 s each on 32 vCPUs (AMD EPYC).", "r²SCAN+rVV10 single point on a slab in our DFT code, with a search for lower electronic states (120 atoms): 899 s on 16 vCPUs (Intel Xeon).", "optB88-vdW single point on a slab in our DFT code, with a search for lower electronic states (120 atoms): 219 s on 16 vCPUs (AMD EPYC).", "RPBE single point on a slab in our DFT code, with a search for lower electronic states (120 atoms): 162 s on 16 vCPUs (AMD EPYC).", "rev-vdW-DF2 single point on a slab in our DFT code, with a search for lower electronic states (120 atoms): 70 s on 16 vCPUs (AMD EPYC).", "searches for saddles and their ends with a learned potential, and not DFT (141 atoms): 40 s on one shared H100.", "r²SCAN+rVV10 single point on a slab in our DFT code, with a search for lower electronic states (141 atoms): 3,901 s on 32 vCPUs (Intel Xeon).", "optB88-vdW single point on a slab in our DFT code, with a search for lower electronic states (141 atoms): 935 s on 32 vCPUs (AMD EPYC).", "RPBE single point on a slab in our DFT code, with a search for lower electronic states (141 atoms): 806 s on 32 vCPUs (AMD EPYC).", "rev-vdW-DF2 force constants of an adsorbate by finite differences in our DFT code, 4 runs (141 atoms): 2,524 to 4,762 s each on 16 vCPUs (AMD EPYC, Intel Xeon)."]}